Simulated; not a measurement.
{"formula": "CsCuZnF6", "space_group": "P312", "property": "magnetic ground state among collinear orders", "method": {"name": "r²SCAN", "program": "dft", "known_error": "On insulators without a U in our tests, it told rightly whether a magnet has a net moment or is an antiferromagnet in 124 of 135, missed measured ordered moments by 0.4 μB on average, and gave an order to 9 of 22 that really have none. Its competing phases and elements may have used any of our builds. Put on one zero, their energies agreed within 0.13 meV per atom in nine of ten, but about one magnetic run in fifty ended in another state."}, "notes": ["The moments are spins alone, and a site's is that within a sphere whose radius is about 0.4 of its atom's shortest bond.", "The nearest spins form triangles, whose three spins can't all be opposed. So a non-collinear order, which this search leaves out, may be lower."], "caution": "Some of these results are doubtful; see the notes after them.", "structure": {"cell": {"a": 5.251, "c": 6.546}, "sites": [["Cs", "1a", 0, 0, 0], ["Cu", "1d", "1/3", "2/3", 0.5], ["Zn", "1f", "2/3", "1/3", 0.5], ["F", "6l", 0.0192, 0.3886, 0.6644]], "relaxed_in": "r²SCAN", "starting_structure": "a calculated one from the Alexandria database"}, "values": {"magnetic_order": "antiferromagnetic", "kind_of_order_is_decided_in_this_method": true, "net_moment_μB_per_formula_unit": 0.0, "site_moments_μB": {"Cu": [1.21, -1.21], "F": [0.13, -0.13]}, "list_of_orders": [{"order": "the ground state's order (spins opposed in 2/3 of the Cu–Cu pairs at 5.25 Å and none at 6.55 Å)", "energy_meV_per_magnetic_atom": -0.7}, {"order": "spins opposed in 2/3 of the Cu–Cu pairs at 5.25 Å and all at 6.55 Å", "energy_meV_per_magnetic_atom": -0.7}, {"order": "spins opposed in none of the Cu–Cu pairs at 5.25 Å and all at 6.55 Å", "energy_meV_per_magnetic_atom": -0.1}, {"order": "parallel spins", "energy_meV_per_magnetic_atom": 0}]}, "ground_state": {"method": "r²SCAN", "program": "dft", "energy_above_hull_meV_per_atom": 38}, "notes_on_the_results": {"notes": ["By their coarse meshes of k-points, the list's energies can be several meV off.", "The lowest orders that were compared lie within 1 meV per magnetic atom of each other, so in this method the crystal would order only below about 10 K, if at all, unless other pairs of spins couple more strongly.", "The crystal lies 38 meV per atom above another structure of this formula, one from our own calculations in space group Imma.", "Spins are opposed in 2/3 of the Cu–Cu pairs at 5.25 Å and in none at 6.55 Å. The spins form alternating (100) layers, 4.5 Å apart.", "This is the lowest state found from five collinear starts. The list's distances and energies, per Cu, are from rougher runs with fewer k-points, on the structure relaxed from parallel spins. With the full k-points, and relaxed only where that promised a gain, this state lies 0.7 meV per Cu below parallel spins. Relaxing this order promised next to no gain, so its structure is the one to which the parallel start relaxed. The list leaves out the state without moments, which lies at +1155.", "Without a U, the gap in r²SCAN of a compound with moments on an open d shell can be several times too narrow."]}}